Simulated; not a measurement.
{"formula": "AgGaSnSe4", "space_group": "I-4", "property": "relaxed structure and formation energy", "method": {"name": "r²SCAN+rVV10", "program": "dft"}, "notes": ["A learned potential took the relaxation's first steps, and DFT finished it. No distortion of lower symmetry was looked for, except any that an order of spins or orbitals brings, so the crystal may be unstable against one.", "The values with spin–orbit coupling rest on a further run, with no atom moved. All the others leave it out.", "The hull is built from a list of measured and predicted phases of these elements, in the same method. Most of those were relaxed by a learned potential and then loosely by DFT, which in a few left the potential's cell as it was.", "In our tests the cohesive energies of 22 transition metals missed by 0.4 eV per atom on average, and a compound carries its elements' errors in proportion.", "r²SCAN+rVV10 puts Cu's and Ag's filled d levels too high, so such a compound's gap is typically 0.6 to 1.1 eV too narrow, and can close."], "structure": {"cell": {"a": 5.834, "c": 10.883}, "sites": [["Ag", "2a", 0, 0, 0], ["Ga", "2b", 0, 0, 0.5], ["Sn", "2c", 0, 0.5, 0.25], ["Se", "8g", 0.2153, 0.2519, 0.6329]], "relaxed_in": "r²SCAN+rVV10", "before_relaxation": {"source": "a calculated one from the Materials Project", "space_group": "I-4", "cell": {"a": 6.043, "c": 10.9}, "sites": [["Ag", "2a", 0, 0, 0], ["Ga", "2b", 0, 0, 0.5], ["Sn", "2c", 0, 0.5, 0.25], ["Se", "8g", 0.2215, 0.2444, 0.6314]]}}, "values": {"formation_energy_eV_per_atom": -0.474, "energy_above_hull_meV_per_atom": 10, "cohesive_energy_eV_per_atom": 3.4, "band_gap_eV": 1.21, "gap_is_direct": true, "least_direct_gap_eV": 1.21, "density_g_per_cm3": 5.49, "volume_Å3_per_atom": 26.46, "magnetic_order": "none", "formation_energy_with_spin_orbit_eV_per_atom": -0.472, "band_gap_with_spin_orbit_eV": 1.11, "least_direct_gap_with_spin_orbit_eV": 1.11, "dimensions_of_bonding": 3, "is_polar": false, "nearest_neighbours_Å": {"Ga–Se": 2.41, "Sn–Se": 2.56, "Ag–Se": 2.64}, "neighbours": {"Ag": "4 Se at 2.64 Å [AgSe₄ tetrahedron]", "Ga": "4 Se at 2.41 Å [GaSe₄ tetrahedron]", "Sn": "4 Se at 2.56 Å [SnSe₄ tetrahedron, angles 104 to 120°]", "Se": "1 Ga at 2.41 Å, 1 Sn at 2.56 Å and 1 Ag at 2.64 Å"}, "shortest_distances_of_other_pairs_Å": {"Ag–Sn": 3.99, "Ga–Sn": 3.99}, "lowest_mixture_of_other_formulas": [{"formula": "AgGaSe2", "space_group": "I-42d", "share_of_atoms": 0.571, "formation_energy_eV_per_atom": -0.515, "structure_is_from": "the Materials Project"}, {"formula": "SnSe2", "space_group": "P-3m1", "share_of_atoms": 0.429, "formation_energy_eV_per_atom": -0.443, "structure_is_from": "the Materials Project"}], "energy_above_that_mixture_meV_per_atom": 10}, "measured": ["Measured on AgGaSnSe4 (tetragonal): band gap 1.7 eV.", "Measured on AgGaSnSe4 (tetragonal): density 5.419 g/cm³ (calculated from X-ray cell)."], "notes_on_the_results": {"notes": ["Through its 4 Se, Ag shares corners with 4 Ga and 4 Sn. Through its 4 Se, Ga shares corners with 4 Ag and 4 Sn. Through its 4 Se, Sn shares corners with 4 Ag and 4 Ga.", "The formation energy is relative to fcc Ag, α-Ga, grey Sn and trigonal Se.", "Another structure of this formula, one from the Materials Project in space group I-4 too, lies 2 meV per atom above the crystal, which counts as a tie, and has nearly the same volume.", "No moments survive from a start with parallel spins.", "The band gap is direct, at Γ."], "on_the_method": {"known_error": "On compounds with a large volume per atom in our tests, it missed measured formation enthalpies by 0.06 eV per atom and volumes by 1.7% on average. Its competing phases and elements may have used any of our builds. Put on one zero, their energies agreed within 0.13 meV per atom in nine of ten, but about one magnetic run in fifty ended in another state."}}, "run_times": {"relaxation_and_ground_state": ["The learned potential PET-MAD, first guess at the structure, which DFT may not use (7 atoms): 14 s on 4 vCPUs (AMD EPYC).", "r²SCAN+rVV10 single point, 3 runs (7 atoms): from 7 s (32 k-points) to 14 s (200 k-points) on 4 vCPUs (AMD EPYC), summing to 35 s.", "r²SCAN+rVV10 relaxation (7 atoms, 4×4×4 k-mesh, 6 steps): 19 s on 4 vCPUs (AMD EPYC).", "r²SCAN+rVV10 single point with band energies, 2 runs (7 atoms, 4×4×4 k-mesh): 10 s (bands at 18 k-points) and 16 s (bands at 62 k-points) on 4 vCPUs (AMD EPYC).", "r²SCAN+rVV10+SOC single point with band energies (7 atoms, 32 k-points, bands at 9 k-points): 17 s on 4 vCPUs (AMD EPYC).", "Together these used 7.4 vCPU-minutes."]}}